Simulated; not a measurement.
{"formula": "Tl2PuO2F4", "space_group": "C2/m", "property": "effective masses", "method": {"name": "r²SCAN without spin–orbit coupling or phonons, as the bare bands' conductivity masses, averaged over each edge's carriers at 300 K", "program": "The DFT code and BoltzTraP2 26.3.1"}, "notes": ["A carrier's mass is the harmonic mean over directions.", "The distance to the next band is the least at one k-point, among the states within 0.1 eV of the edge.", "A density-of-states mass is that of one band with both spins which would hold as many carriers.", "The moments are held in their order, which a real crystal may have lost at 300 K. Another order, even of nearly the same energy, can halve or double a heavy mass.", "Values are capped at 50 mₑ. A heavier mass is only rough, and the interpolation's noise can make it far too light.", "In reality an actinide's 5f bands are much changed by spin–orbit coupling and by correlation, which are left out, so the figures for any edge that is made of them are only a rough guide.", "Coordinates of k are in the reciprocal axes of the conventional cell.", "The remaining notes are on the crystal's structure and ground state.", "A partly filled 5f shell has several states in r²SCAN, and a calculation can end in one that is up to 0.1 eV per atom above the lowest, with another gap and another ranking of the magnetic orders.", "r²SCAN puts the filled 5f levels of plutonium too high and the empty ones too low, so the real gap may be much wider than r²SCAN's, as it was by 1.5 to 2 eV in our tests of three dioxides.", "r²SCAN can choose the wrong magnetic order, or give one to a crystal that really has none."], "caution": "Some of these results are doubtful; see the notes after them.", "structure": {"cell": {"a": 10.521, "b": 6.439, "c": 4.694, "beta": 90.36}, "sites": [["Tl", "4i", 0.3405, 0, 0.6808], ["Pu", "2a", 0, 0, 0], ["O", "4i", 0.1305, 0, 0.2387], ["F", "8j", 0.0975, 0.2536, 0.7719]], "relaxed_in": "r²SCAN", "starting_structure": "a calculated one from the Alexandria database"}, "values": {"electron_mass_mₑ": "over 50", "electron_masses_by_direction_mₑ": {"along b": 33, "along c": "over 50", "along a": "over 50"}, "electron_density_of_states_mass_mₑ": 18, "effective_density_of_conduction_states_at_300_K_per_cm3": 2e+21, "conduction_bottom_at": "near k = (0, 0.53, 0)", "distance_to_the_next_conduction_band_of_its_spin_eV": 0.26, "distance_to_the_conduction_bottom_of_the_other_spin_eV": 0.35, "hole_mass_mₑ": "over 50", "hole_masses_by_direction_mₑ": {"along b": 26, "at 7° from the normal to the ab plane": "over 50", "at 7° from a": "over 50"}, "hole_density_of_states_mass_mₑ": 20, "effective_density_of_valence_states_at_300_K_per_cm3": 2.2e+21, "valence_top_at": "zone-boundary point k = (1, 0, −0.5)", "distance_to_the_next_valence_band_of_its_spin_eV": 0.21, "distance_to_the_valence_top_of_the_other_spin_eV": 0.25}, "ground_state": {"method": "r²SCAN", "program": "dft", "energy_above_hull_meV_per_atom": 29, "magnetic_order": "ferromagnetic", "kind_of_order_is_decided_in_this_method": false}, "notes_on_the_results": {"notes": ["Electrons, whose edge lies at a point near k = (0, 0.53, 0): 33.2 mₑ along b, 120 along c and 570 along a, with a harmonic mean of 75. Their density-of-states mass, that of one band with both spins which would hold as many carriers as all their valleys do, is 18.4 mₑ. At the edge's own wavevector, the next band of its spin lies 0.38 eV higher. Among the states within 0.1 eV of the edge, that vertical distance falls to about 0.26 eV. The other spin's edge lies about 0.35 eV higher.", "Holes, whose edge lies at the zone-boundary point k = (1, 0, −0.5): 25.5 mₑ along b, 510 at 7° from the normal to the ab plane and 1200 at 7° from a, with a harmonic mean of 71. Their density-of-states mass, that of one band with both spins which would hold as many carriers as all their valleys do, is 19.8 mₑ. At the edge's own wavevector, the next band of its spin lies 0.26 eV lower. Among the states within 0.1 eV of the edge, that vertical distance falls to about 0.21 eV. The other spin's edge lies about 0.25 eV lower.", "HSE06 puts the valence top in the other spin, so the holes' masses may differ from these.", "The gap of these bands, 1.65 eV, is well under HSE06's, 3.15, so their edges may be other states than the real ones, or have other shapes.", "The remaining notes are on the crystal's structure and ground state.", "The ground state's moments on plutonium are the spins alone, without the orbital moments that spin–orbit coupling brings. The real moments on plutonium, and their order, may be quite different, or they may vanish.", "The magnetic order is undecided, since the lowest states are too close to rank with confidence."], "on_the_method": {"known_error": "We have no test on magnets or on bands as narrow as its electrons' and holes', whose masses depend strongly on the functional, and whose real carriers often hop as small polarons."}}, "run_times": {"this_property": ["r²SCAN single point with band energies, 4 runs (9 atoms, 256 k-points, spin-polarised): from 15 s (bands at 84 k-points) to 50 s (bands at 320 k-points) on 16 vCPUs, summing to 1.7 min.", "BoltzTraP2, band interpolation and Boltzmann transport (9 atoms, 7 bands, 139 irreducible k-points): 7 s on 4 vCPUs (AMD EPYC).", "Together these used 28 vCPU-minutes."]}}